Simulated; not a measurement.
{"formula": "Ag2Cr2SiS6", "space_group": "C2/m", "property": "Bader charges", "method": {"name": "r²SCAN, with Bader's analysis of the density", "program": "our DFT code", "known_error": "In our tests on over 100 crystals, our DFT code's and VASP's mean charges of an element differed by 0.01 e in the median, and by about 0.3 e at most, in perchlorates, where our DFT code's match a calculation with all the electrons."}, "notes": ["Sites are numbered by element in the order of the structure's list, and are given only where an element's atoms differ by 0.05 e or more.", "A Bader charge is not an oxidation state: in a salt it's usually smaller, and in an alloy it also counts how the atoms share the space.", "Our own script averages the atoms' charges, and gives any maximum of the density on a bond between two like atoms of a non-metal or metalloid to those atoms.", "The remaining notes are on the crystal's structure and ground state.", "r²SCAN can choose the wrong magnetic order, or give one to a crystal that really has none."], "caution": "The crystal's structure or ground state is in some doubt; see the notes after the results.", "structure": {"cell": {"a": 6.023, "b": 10.257, "c": 7.147, "beta": 96.22}, "sites": [["Ag", "4g", 0, 0.1526, 0], ["Cr", "4h", 0, 0.3411, 0.5], ["Si", "2c", 0, 0, 0.5], ["S", "4i", 0.3366, 0, 0.6859], ["S", "8j", 0.1392, 0.1627, 0.323]], "relaxed_in": "r²SCAN", "starting_structure": "a calculated one from the Alexandria database"}, "values": {"mean_charges_e": {"Ag": 0.42, "Cr": 1.41, "Si": 2.52, "S": -1.03}, "charges_of_unlike_sites_e": {"S1": -1.06, "S2": -1.01}, "mean_basin_volumes_Å3": {"Ag": 25.7, "Cr": 9.5, "Si": 5.4, "S": 23.9}}, "ground_state": {"method": "r²SCAN", "program": "our DFT code", "energy_above_hull_meV_per_atom": 35, "magnetic_order": "antiferromagnetic"}, "notes_on_the_results": {"notes": ["The remaining notes are on the crystal's structure and ground state.", "Without a U, the gap in r²SCAN of a compound with moments on an open d shell can be several times too narrow."]}, "run_times": {"this_property": ["Our DFT code, r²SCAN single point with Bader charges (22 atoms, 96 k-points, spin-polarised): 66 s on 16 vCPUs (AMD EPYC)."]}}